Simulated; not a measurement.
{"formula": "AgScSnTe3", "space_group": "P2_1/m", "property": "refractive index and optical absorption", "method": {"name": "r²SCAN+rVV10 by independent particles, moved to HSE06's gap, without excitons, local fields, phonons or spin–orbit coupling", "program": "dft", "known_error": "In our tests on 54 crystals with direct gaps over 1.2 eV, it missed the refractive index measured below the gap by 3% on average, while Abbe numbers were about a quarter too high, and absorption near the edge was often only half the measured."}, "notes": ["If p, d or f levels of Te form a band edge, spin–orbit coupling mixes them, which can brighten a weak or forbidden transition, though not one that parity forbids, and can shrink the spread between polarisations.", "The onsets share the error of HSE06's gap. In our tests on 80 compounds of Cu or Ag, HSE06 missed the measured gap by 0.35 eV on average, and was usually too narrow.", "Coordinates of k are in the reciprocal axes of the conventional cell.", "The remaining notes are on the crystal's structure and ground state.", "r²SCAN+rVV10 puts Cu's and Ag's filled d levels too high, so such a compound's gap is typically 0.6 to 1.1 eV too narrow, and can close.", "With spin–orbit coupling a gap in r²SCAN+rVV10 is usually too narrow, so it needn't be nearer the real one than the gap without."], "caution": "Some of these results are doubtful; see the notes after them.", "structure": {"cell": {"a": 8.462, "b": 4.213, "c": 9.725, "beta": 104.8}, "sites": [["Ag", "2e", 0.0829, 0.25, 0.0854], ["Sc", "2e", 0.6811, 0.25, 0.6724], ["Sn", "2e", 0.2055, 0.25, 0.7554], ["Te", "2e", 0.0932, 0.25, 0.3714], ["Te", "2e", 0.5694, 0.25, 0.3566], ["Te", "2e", 0.7211, 0.25, 0.9815]], "relaxed_in": "r²SCAN+rVV10", "starting_structure": "a calculated one from the Alexandria database"}, "values": {"refractive_index_at_long_wavelengths": 3.88, "electronic_permittivity": 15.1, "refractive_index_at_589_nm": 5.46, "refractive_index_at_589_nm_by_polarisation": {"along b": 5.11, "at 26° from a": 5.23, "at 11° from c": 6.06}, "birefringence_at_long_wavelengths": 0.385, "birefringence_at_589_nm": 0.955, "abbe_number": null, "onset_of_direct_absorption_at_1_per_μm_eV": 1.55, "onset_above_band_gap_eV": 0.57, "onset_of_direct_absorption_at_10_per_μm_eV": 1.83, "direct_absorption_at_589_nm_per_μm": 41, "efficiency_of_an_ideal_solar_cell_0.5_μm_thick_by_direct_absorption_percent": 19.3}, "ground_state": {"method": "r²SCAN+rVV10", "program": "dft", "energy_above_hull_meV_per_atom": 51, "magnetic_order": "none"}, "notes_on_the_results": {"notes": ["Every transition is moved up by 0.33 eV, which makes the least direct gap 1.28 eV, as in HSE06. The band gap in HSE06 is 0.98 eV, and without phonons nothing is absorbed between the two.", "The transition across r²SCAN+rVV10's least direct gap, at a point near k = (0.12, 0, 0.46), is weak: its Kane energy 2|p|²/m is 0.15 eV, as a mean over polarisations. The first transition at that point whose mean Kane energy is 1 eV or more lies 0.54 eV higher.", "Some polarisation reaches 1 per μm at 1.32 eV, and at 1.70 eV all of them do, a spread of 0.38 eV. The first polarisation lies at 36° from a and the last at 16° from a, 53° apart. In between, the strongest absorption falls back to 0.97 per μm, at 1.46 eV.", "Up to 8 eV, the mean ε₂, smoothed by 0.1 eV, has a peak of 23 at 2.4 eV.", "Light of 589 nm lies above the direct gap, so the index there is the real part of a complex one, which we haven't tested and which can change fast with the wavelength. The mean index doesn't rise from 656 nm to 486, where it is 5.77 and 4.32, so it has no Abbe number.", "Sunlight (AM1.5G) offers 49.3 mA/cm² above the band gap of 0.98 eV, of which a film 500 nm thick on a mirror, with no reflection at its front, absorbs 30.9 by direct transitions. With only the radiative loss of a perfect absorber with that gap, a film's efficiency would be 19.3%. With so indirect a gap a real film also absorbs with a phonon's help, as silicon does, and could be far more efficient.", "Spin–orbit coupling, which is left out, narrows the least direct gap by 0.13 eV, and may move the onsets by as much."]}, "run_times": {"this_property": ["HSE06 single point with band energies (12 atoms, 48 k-points, bands at 9 k-points): 46 s on 16 vCPUs (AMD EPYC).", "HSE06 single point (12 atoms, 48 k-points): 3.2 min on 16 vCPUs (AMD EPYC).", "r²SCAN+rVV10 single point with independent-particle optics, 2 runs (12 atoms, 100 k-points): 22 s (1 k-point for the optics, 29 empty bands) and 7.7 min (70 empty bands, k·p interpolation between the k-points) on 16 vCPUs (AMD EPYC).", "Together these used 3.2 vCPU-hours."]}}